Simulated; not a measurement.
{"formula": "C4H11Br2N", "space_group": "Pnma", "property": "band gap", "method": {"name": "HSE06, without phonons or spin–orbit coupling, but for the values that name the coupling", "program": "dft", "known_error": "In our tests on crystals of molecules or rare-gas atoms, HSE06's gap was 2 to 4.6 eV narrower than our G₀W₀'s and 3.8 narrower than one measured band gap, though 0.3 above one edge of absorption."}, "notes": ["The change that spin–orbit coupling makes to the gap is from HSE06 made self-consistent with it."], "structure": {"cell": {"a": 19.437, "b": 6.913, "c": 5.617}, "sites": [["C", "4c", 0.0408, 0.25, 0.1443], ["C", "4c", 0.1631, 0.25, 0.1861], ["C", "8d", 0.1092, 0.0738, 0.8505], ["H", "4c", -0.0013, 0.25, 0.0158], ["H", "8d", 0.0397, 0.1199, 0.2537], ["H", "8d", 0.0649, 0.079, 0.7325], ["H", "8d", 0.1073, 0.5535, 0.9647], ["H", "8d", 0.1567, 0.0754, 0.7484], ["H", "8d", 0.1577, 0.1184, 0.2912], ["N", "4c", 0.1069, 0.25, 0.0046], ["Br", "4c", 0.2552, 0.25, 0.0503], ["Br", "4c", 0.4179, 0.25, 0.884]], "relaxed_in": "r²SCAN+rVV10", "starting_structure": "a measured one from the Crystallography Open Database"}, "values": {"band_gap_eV": 5.51, "gap_type": "direct", "valence_top_at": "Γ", "conduction_bottom_at": "Γ", "least_direct_gap_eV": 5.51, "band_gap_with_spin_orbit_eV": 5.38, "least_direct_gap_with_spin_orbit_eV": 5.38}, "ground_state": {"method": "r²SCAN+rVV10", "program": "dft", "energy_above_hull_meV_per_atom": 135, "band_gap_eV": 4.59, "magnetic_order": "none"}, "run_times": {"this_property": ["HSE06 single point with band energies (72 atoms, 12 k-points, bands at 8 k-points): 24 s on 32 vCPUs (AMD EPYC).", "HSE06 single point with band energies (72 atoms, 9 k-points, bands at 10 k-points): 31 s on 16 vCPUs (AMD EPYC).", "r²SCAN+SOC single point with band energies (72 atoms, 12 k-points, with a search for the band edges over many further k-points): 20 s on 16 vCPUs (AMD EPYC).", "HSE06+SOC single point with band energies (72 atoms, 9 k-points, bands at 1 k-point): 53 s on 32 vCPUs (AMD EPYC).", "r²SCAN single point (72 atoms, 12 k-points): 38 s on 4 vCPUs (Intel Xeon).", "r²SCAN single point (72 atoms, 48 k-points): 10 s on 16 vCPUs (AMD EPYC).", "r²SCAN single point with band energies, 2 runs (72 atoms, 12 k-points): 11 s (bands at 34 k-points) and 12 s (bands at 18 k-points) on 16 vCPUs (AMD EPYC).", "Together these used 66 vCPU-minutes."]}}